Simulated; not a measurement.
{"formula": "C14H13BrN2PdS", "space_group": "P-1", "property": "Bader charges", "method": {"name": "r²SCAN+rVV10, with Bader's analysis of the density", "program": "our DFT code", "known_error": "In our tests on over 100 crystals, our DFT code's and VASP's mean charges of an element differed by 0.01 e in the median, and by about 0.3 e at most, in perchlorates, where our DFT code's match a calculation with all the electrons."}, "notes": ["Sites are numbered by element in the order of the structure's list, and are given only where an element's atoms differ by 0.05 e or more.", "A Bader charge is not an oxidation state: in a salt it's usually smaller, and in an alloy it also counts how the atoms share the space.", "Our own script averages the atoms' charges, and gives any maximum of the density on a bond between two like atoms of a non-metal or metalloid to those atoms."], "caution": "The crystal's structure or ground state is in some doubt; see the notes after the results.", "structure": {"cell": {"a": 7.158, "b": 8.888, "c": 11.253, "alpha": 106.02, "beta": 93.71, "gamma": 98.32}, "sites": [["N", "2i", 0.2197, 0.0805, 0.0251], ["N", "2i", 0.2613, 0.9414, 0.9885], ["H", "2i", 0.0407, 0.169, 0.564], ["H", "2i", 0.0981, 0.3718, 0.5719], ["H", "2i", 0.1081, 0.4338, 0.378], ["H", "2i", 0.0658, 0.4769, 0.8729], ["H", "2i", 0.1427, 0.3555, 0.1529], ["H", "2i", 0.2227, 0.9803, 0.3993], ["H", "2i", 0.2153, 0.3864, 0.9566], ["H", "2i", 0.2799, 0.2616, 0.5912], ["H", "2i", 0.2399, 0.0817, 0.8061], ["H", "2i", 0.2461, 0.3757, 0.7994], ["H", "2i", 0.2953, 0.9608, 0.5873], ["H", "2i", 0.3759, 0.6912, 0.5226], ["H", "2i", 0.419, 0.5459, 0.6797], ["Pd", "2i", 0.2895, 0.8174, 0.1087], ["C", "2i", 0.1428, 0.2566, 0.5394], ["C", "2i", 0.1375, 0.3163, 0.3329], ["C", "2i", 0.1593, 0.211, 0.4028], ["C", "2i", 0.1547, 0.2728, 0.2068], ["C", "2i", 0.2012, 0.0602, 0.344], ["C", "2i", 0.1953, 0.122, 0.1492], ["C", "2i", 0.2192, 0.0126, 0.2185], ["C", "2i", 0.2073, 0.4489, 0.8859], ["C", "2i", 0.2777, 0.9646, 0.7767], ["C", "2i", 0.2937, 0.8802, 0.8639], ["C", "2i", 0.3061, 0.8951, 0.6548], ["C", "2i", 0.3438, 0.7283, 0.8281], ["C", "2i", 0.3524, 0.7432, 0.6185], ["C", "2i", 0.3741, 0.6609, 0.7054], ["S", "2i", 0.3847, 0.6275, 0.9415], ["Br", "2i", 0.3336, 0.6865, 0.27]], "relaxed_in": "r²SCAN+rVV10", "starting_structure": "a measured one from the Crystallography Open Database"}, "values": {"mean_charges_e": {"N": -0.58, "H": 0.06, "Pd": 0.52, "C": 0.02, "S": 0.1, "Br": -0.53}, "charges_of_unlike_sites_e": {"H1": 0.04, "H2": 0.02, "H3": 0.05, "H4": 0.07, "H5": 0.07, "H6": 0.05, "H7": 0.08, "H8": 0.04, "H9": 0.1, "H10": 0.07, "H11": 0.06, "H12": 0.08, "H13": 0.08, "C1": -0.03, "C2": -0.01, "C3": -0.02, "C4": -0.03, "C5": -0.03, "C6": 0.43, "C7": -0.11, "C8": -0.14, "C9": 0.01, "C10": 0.39, "C11": 0.0, "C12": -0.15, "C13": -0.02, "C14": 0.0}, "mean_basin_volumes_Å3": {"N": 11.8, "H": 6.8, "Pd": 21.2, "C": 10.2, "S": 20.5, "Br": 38.5}}, "ground_state": {"method": "r²SCAN+rVV10", "program": "our DFT code", "energy_above_hull_meV_per_atom": 255, "magnetic_order": "none"}, "notes_on_the_results": {"notes": ["The remaining notes are on the crystal's structure and ground state.", "In our tests on crystals of molecules, so narrow a gap in r²SCAN+rVV10 was typically 25 to 40% narrower than HSE06's."]}, "run_times": {"this_property": ["Our DFT code, r²SCAN+rVV10 single point with Bader charges (64 atoms, 72 k-points): 73 s on 16 vCPUs (Intel Xeon)."]}}